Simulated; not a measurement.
{"formula": "Mo2CrMn5B2", "space_group": "P4/mbm", "property": "relaxed structure and formation energy", "method": {"name": "r²SCAN", "program": "dft", "known_error": "On magnetic metals in our tests, it missed measured formation enthalpies by 0.08 eV per atom and volumes by 2% on average. Its competing phases and elements may have used any of our builds. Put on one zero, their energies agreed within 0.13 meV per atom in nine of ten, but about one magnetic run in fifty ended in another state."}, "notes": ["A learned potential took the relaxation's first steps, and DFT finished it. No distortion of lower symmetry was looked for, except any that an order of spins or orbitals brings, so the crystal may be unstable against one.", "The hull is built from a list of measured and predicted phases of these elements, in the same method. Most of those were relaxed by a learned potential and then loosely by DFT, which in a few left the potential's cell as it was.", "In our tests the cohesive energies of 22 transition metals missed by 0.4 eV per atom on average, and a compound carries its elements' errors in proportion.", "The states at the Fermi level are averaged over about 0.1 eV.", "A label such as Mn1 counts that element's sites, in the structure's order.", "Our list of phases has no other structure of this formula, so none was compared.", "r²SCAN puts the magnetic metals Cr, Fe and Co too low in energy beside many of their compounds, so one that has been made can seem unstable, most of all where that element is among its competing phases. In our tests, the formation energies of CoSb, Co₂P, Zr₂Co, HfCo₂, FeGe, FeSi and Cr₃Si lay about 0.1 to 0.2 eV per atom above measured ones, but those of Pt's alloys with Cr or Fe (CrPt₃, FePt, FePt₃ and Fe₃Pt) lay about as far below.", "A non-collinear magnetic order, of which none was calculated, may be lower.", "r²SCAN can give a metal moments that are too large, or that the real one lacks, and can choose the wrong order."], "caution": "Some of these results are doubtful; see the notes after them.", "values": {"formation_energy_eV_per_atom": -0.087, "energy_above_hull_meV_per_atom": 162, "cohesive_energy_eV_per_atom": 4.41, "band_gap_eV": 0.0, "states_at_fermi_level_per_eV_per_atom": 0.67, "unenhanced_sommerfeld_coefficient_mJ_per_K2_per_mol_of_atoms": 1.58, "density_g_per_cm3": 7.86, "volume_Å3_per_atom": 11.42, "magnetic_order": "ferrimagnetic", "kind_of_order_is_decided_in_this_method": false, "net_moment_μB_per_formula_unit": 0.74, "dimensions_of_bonding": 3, "is_polar": false, "nearest_neighbours_Å": {"Mn–B": 2.11, "Cr–Mn": 2.47, "Mo–B": 2.52}, "neighbours": {"Mo": "3 B (2 at 2.52 and 1 at 2.54 Å), 10 Mn (2 at 2.61, 4 at 2.74 and 4 at 2.76 Å), 2 Mo at 3.13 Å and 2 Cr at 3.16 Å", "Cr": "8 Mn at 2.47 Å, 2 Cr at 3.13 Å and 4 Mo at 3.16 Å", "Mn1": "4 B at 2.11 Å, 4 Mn at 2.52 Å and 4 Mo at 2.61 Å", "Mn2": "2 B at 2.17 Å (92° apart), 2 Cr at 2.47 Å, 4 Mn (1 at 2.52, 1 at 2.65 and 2 at 2.70 Å) and 4 Mo (2 at 2.74 and 2 at 2.76 Å)", "B": "6 Mn (2 at 2.11 and 4 at 2.17 Å) and 3 Mo (2 at 2.52 and 1 at 2.54 Å)"}, "lowest_mixture_of_other_formulas": [{"formula": "Mo2MnB2", "space_group": "P4/mbm", "share_of_atoms": 0.5, "formation_energy_eV_per_atom": -0.499, "structure_is_from": "the Materials Project"}, {"formula": "Mn", "share_of_atoms": 0.4}, {"formula": "Cr", "share_of_atoms": 0.1}], "energy_above_that_mixture_meV_per_atom": 162}, "structure": {"cell": {"a": 8.546, "c": 3.127}, "sites": [["Mo", "4g", 0.1727, 0.6727, 0], ["Cr", "2a", 0, 0, 0], ["Mn", "2c", 0, 0.5, 0.5], ["Mn", "8j", 0.0678, 0.2133, 0.5], ["B", "4g", 0.3826, 0.8826, 0]], "relaxed_in": "r²SCAN", "before_relaxation": {"source": "a calculated one from the Alexandria database", "space_group": "P4/mbm", "cell": {"a": 8.606, "c": 2.886}, "sites": [["Mo", "4g", 0.1763, 0.6763, 0], ["Cr", "2a", 0, 0, 0], ["Mn", "2c", 0, 0.5, 0.5], ["Mn", "8j", 0.0673, 0.2118, 0.5], ["B", "4g", 0.3773, 0.8773, 0]]}}, "notes_on_the_results": {"notes": ["The formation energy is relative to bcc Mo, antiferromagnetic bcc Cr, antiferromagnetic δ-Mn (lower in r²SCAN than its usual form) and α-rhombohedral B.", "The magnetic order is undecided, since the lowest states are too close to rank with confidence.", "In its magnetic order, a distortion shifts atoms by up to 0.02 Å, which is averaged out in the structure that is given."]}, "run_times": {"relaxation_and_ground_state": ["The learned potential PET-OMat, first guess at the structure, which DFT may not use (20 atoms): 8 s on 4 vCPUs (AMD EPYC).", "r²SCAN single point (20 atoms, 40 k-points, spin-polarised): 5.9 min on 4 vCPUs (Intel Xeon).", "r²SCAN single point, 12 runs (spin-polarised, light settings): from 32 s (20 atoms, 224 k-points) to 11 min (40 atoms, 128 k-points) on 16 vCPUs, summing to 38 min.", "r²SCAN single point (20 atoms, 224 k-points, spin-polarised, light settings): 5.2 min on 32 vCPUs (Intel Xeon).", "r²SCAN relaxation, 7 runs (20 atoms, spin-polarised): from 13 s (162 k-points, 2 steps) to 1.9 min (162 k-points, 14 steps) on 16 vCPUs (Intel Xeon), summing to 5.0 min.", "r²SCAN single point (20 atoms, 224 k-points, light settings): 17 s on 4 vCPUs (Intel Xeon).", "r²SCAN single point, 73 runs (spin-polarised): from 7 s (20 atoms, 224 k-points, light settings) to 2.2 min (40 atoms, 128 k-points, light settings) on 16 vCPUs, summing to 51 min.", "r²SCAN single point with band energies (20 atoms, 352 k-points, bands at 136 k-points, spin-polarised): 92 s on 16 vCPUs (Intel Xeon).", "Together these used 29 vCPU-hours."]}}